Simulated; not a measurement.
{"material": "amorphous Zr₆₂Si₂₆Ti₁₂", "nominal_atomic_percent": {"Si": 26.0, "Ti": 12.0, "Zr": 62.0}, "how_its_cells_were_made": "The learned potential PET-MAD-S 1.6 cooled 6 melts of about 100 atoms (starting temperature 2400 to 2600 K) at 26 to 29 K/ps, with its pressure corrected to DFT's, to 45% of their starting temperature, and then to 300 K in a few ps. VASP, in r²SCAN at one k-point, without spin, then relaxed each glass's atoms and volume at 0 K. So fast a quench leaves more disorder than a real glass has, and the composition may really crystallise or unmix.", "cell": "Number 4 of 6. One cell's values scatter about the glass's.", "atoms_in_the_cell": {"Si": 26, "Ti": 12, "Zr": 62}, "structure": {"method": "A learned potential's quench, relaxed in r²SCAN by VASP.", "cubic_cell_side_angstrom": 12.603, "positions_angstrom": {"Si": [[0.63, 6.86, 6.01], [9.25, 0.6, 1.52], [4.74, 3.84, 5.14], [10.55, 9.45, 12.58], [6.78, 4.05, 3.8], [0.25, 0.46, 7.68], [6.57, 0.83, 10.76], [6.41, 8.38, 7.38], [9.85, 10.84, 4.43], [11.46, 3.43, 3.53], [3.8, 8.45, 2.05], [5.71, 10.81, 4.19], [11.41, 8.03, 8.85], [9.23, 6.94, 5.18], [2.35, 6.67, 10.35], [7.68, 4.87, 7.74], [0.12, 1.7, 11.35], [8.07, 10.18, 7.65], [6.23, 10.32, 0.2], [12.6, 9.24, 3.61], [12.47, 5.94, 12.43], [2.61, 4.07, 4.06], [3.05, 3.02, 9.27], [9.27, 1.62, 6.82], [3.7, 4.53, 0.63], [1.86, 10.87, 11.22]], "Ti": [[12.51, 5.82, 9.89], [7.09, 1.43, 3.46], [10.4, 5.5, 1.31], [5.61, 6.68, 0.27], [1.91, 5.15, 8.2], [4.45, 5.19, 10.79], [6.8, 3.26, 9.73], [1.82, 9.21, 6.11], [0.54, 4.4, 5.39], [1.27, 7.82, 8.3], [12.16, 7.82, 1.45], [6.32, 8.75, 2.4]], "Zr": [[11.95, 11.74, 11.83], [4.87, 0.93, 8.47], [1.18, 1.59, 3.67], [0.15, 3.12, 8.75], [7.75, 9.19, 5.11], [6.76, 2.57, 6.46], [10.22, 6.95, 11.18], [4.57, 5.8, 2.99], [6.52, 9.83, 9.94], [11.17, 8.8, 6.12], [2.55, 2.58, 6.53], [12.54, 11.62, 5.09], [4.19, 7.46, 8.49], [6.49, 6.11, 5.69], [6.73, 6.64, 9.81], [1.66, 3.91, 11.46], [4.41, 11.46, 1.81], [9.61, 3.51, 8.83], [8.99, 3.25, 2.13], [0.38, 8.57, 11.14], [8.61, 11.52, 12.01], [11.08, 3.89, 11.5], [5.4, 10.85, 6.93], [4.37, 2.27, 11.59], [2.32, 6.83, 0.46], [6.45, 0.81, 0.82], [0.95, 4.47, 1.94], [8.86, 2.0, 11.71], [8.89, 7.4, 7.91], [11.46, 6.27, 3.91], [7.99, 8.29, 12.55], [8.09, 5.03, 11.89], [2.68, 10.77, 3.88], [3.99, 8.81, 11.62], [4.46, 11.81, 11.28], [9.23, 4.13, 5.3], [11.65, 1.86, 1.22], [2.57, 12.08, 6.69], [10.34, 11.72, 6.96], [4.93, 4.43, 8.0], [3.14, 10.19, 8.89], [7.84, 11.17, 2.54], [1.55, 9.89, 1.25], [11.78, 2.21, 6.09], [1.96, 0.52, 0.54], [11.34, 11.32, 2.08], [1.97, 0.6, 9.8], [3.21, 6.0, 5.97], [7.59, 12.3, 5.66], [11.27, 5.64, 7.31], [1.84, 7.21, 3.54], [10.01, 1.0, 4.12], [10.9, 0.73, 9.53], [6.27, 3.87, 1.04], [4.55, 8.43, 5.04], [4.05, 2.43, 2.37], [7.79, 6.3, 2.67], [9.72, 8.65, 2.71], [9.9, 10.06, 9.82], [7.97, 0.08, 8.72], [4.58, 0.67, 4.84], [0.18, 10.58, 8.64]]}}, "density": {"method": "The volume that VASP's r²SCAN gave after the learned potential's quench.", "known_error": "Against 31 measured amorphous metals it was 3% high on average, and its root-mean-square error in a change was 9%.", "g_per_cm3": 5.77}, "resistivity": {"method": "Calculated by the Kubo–Greenwood formula, in r²SCAN without spin, by our plane-wave PAW DFT code, at 500 eV on a shifted 3×3×3 mesh. The formula's delta function is broadened to a half-width of 0.1 eV at 1/e of its height. The conductivity is averaged over the axes. The structure is VASP's relaxed one, with no thermal motion, so the temperature enters only by the Fermi function. Spin–orbit coupling, localisation beyond the cell, and a real sample's impurities, voids and surfaces are left out.", "known_error": "It narrowly missed our bar on 93 measured amorphous metals with under 40% of Mn, Fe and Co. It was about 10% low on average, and the root-mean-square error of the logarithm was 26% (32% among films), against 53% for one constant. By a split made afterwards, the 71 that are based on transition metals give 21% against 28%, with 83% of clearly different pairs in the right order, where our bar is 85%. All ten that measure over 300 µΩ cm came out at 0.4 to 0.7 of that. Only one of the 93 held nitrogen, and none was a boride or phosphide of an early transition metal.", "at_300_k_microohm_cm": 197.0, "at_other_broadenings_microohm_cm": {"0.05 eV": 201.0, "0.2 eV": 183.0, "0.4 eV": 178.0}, "notes_on_the_results": {"cautions": ["Among the checked alloys that were calculated at 100 to 200 µΩ cm, one constant did as well as this method (22%), so a small difference from another such alloy may not be real."]}}, "density_of_states": {"method": "Our sums over the same levels, in r²SCAN without spin, by our plane-wave PAW DFT code, each broadened by exp(−x²/s²) with s = 0.15 eV, and counting both spins.", "known_error": "It wasn't checked against measurements. A measured Sommerfeld coefficient is larger than the bare one, by the electrons' coupling to vibrations and spins.", "at_the_fermi_level_per_ev_and_atom": 0.86}, "run_times": ["r²SCAN ground state and Kubo–Greenwood sums in our DFT code (100 atoms): 258 s on 16 vCPUs (AMD EPYC)."]}